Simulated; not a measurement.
{"material": "amorphous Nb₂O₅", "defect": "Ru in place of Nb", "method": "These results are calculated by density functional theory, in the hybrid HSE06 unless a key names another functional. The film is modelled by 6 periodic cells, with no surface, which were chosen from 8 for a low energy and a wide gap. First the learned potential PET-MAD-S 1.6 quenched them from the melt at about 60 K/ps, with springs to keep hot anions from pairing. r²SCAN then aged each by keeping whichever of over 100 local disturbances lowered it, and r²SCAN+rVV10 relaxed it to zero stress. Plain r²SCAN then relaxed its atoms once more. Each site is a random Nb atom of a cell. The film only relaxes about the defect, and isn't melted or annealed with it, so an impurity that was there during growth may be bonded otherwise. Our plane-wave PAW DFT code relaxed each charge at fixed volume and spin, first in r²SCAN (500 eV) from distorted starts and from the neighbouring charges' structures, and then in HSE06 (450 eV) from the best of those, at Γ. Spin–orbit coupling and zero-point motion are left out. Charged cells have Kumagai and Oba's correction, and vertical levels that of Gake et al., both in our own code, with the film's dielectric constants from perturbation theory in r²SCAN, at Γ in one to three of its cells.", "known_error": "In our tests, mostly on vacancies, H and main-group guests in oxides and nitrides, a site's thermodynamic level in HSE06 moved by 0.05 eV in VASP at the same structures (root mean square), by 0.2 in a cell four times as large, and by 0.2 with 60% more starts, which moved a mean of six sites by 0.1. Most hardly moved, and a few by 1 eV or more. Those starts moved HSE06's vertical levels by 0.4 eV, and formation energies in both HSE06 and r²SCAN by 0.2, apart from two sites in Si₃N₄. Where we compared them, HSE06's gaps of such cells lay from about 1.5 eV under measured ones (SiO₂ and AlN) to about 1 over (Nb₂O₅), so whether a level near an edge is in a real film's gap isn't settled.", "check_against_measurements": "In HSE06, eleven vertical levels in amorphous oxides were 0.9 eV from measured absorption, photoemission and detrapping energies (root mean square), which misses our bar of 0.6, though an absorption also has the attraction that these leave out. The error in a change was 1.2 eV, against 2.1 for predicting none. HSE06's thermodynamic levels in two silicate glasses failed against redox potentials in melts: under 80% of pairs were in order, and changes were worse than predicting none. A melt compensates each charge and these cells don't, and the errors follow the defect's charge, by about 1 eV for each unit.", "warnings": ["Some of these results are doubtful; see the notes after them."], "definitions": "A level is the Fermi level at which two relaxed charges are equal in energy, whatever barrier lies between them. A vertical level keeps the atoms of its first charge, and has no attraction between electron and hole. Each method's edges are its own highest filled and lowest empty levels of the same cell with nothing added. They can be tail states, and they and the film's own traps can lie on the miscoordinated atoms that a fast quench leaves. U is the level at which a charge gains an electron less that at which it loses one. It is given only at sites where every carrier is on or beside the defect, and the spin on the Ru changes in both steps with no bond between anions made or broken, so its mean needn't be the difference of the mean levels. A carrier counts as spread if under about half of it lies in a sphere of 15 atoms' volume. So small a cell can't hold a shallow, hydrogen-like state. A state with no unpaired electron is spin-restricted. Each method has its own state of each charge, which is the lowest that it found, except that one with a spread carrier has to be 0.7 eV lower to count, and one with a carrier trapped elsewhere 0.5 eV. Charges that weren't tried can be lower, as the film itself can trap further carriers. A bond is any contact within 0.45 Å of the covalent radii's sum that no third atom bridges at over 80°. Formation energies have the Fermi level at the method's own valence edge, and exchange atoms with hcp Ru and bcc Nb. They leave out what the glass itself gained, where undoing the defect shows a gain. If the Ru held all the change, its formal valence would be the charge plus 5. An atom's spin or share is that in its Voronoi cell.", "charges_tried": ["+1", "0", "−1", "−2", "−3"], "site": "5 of 6", "place_angstrom": [7.99, 2.19, 8.16], "bonds_of_the_Nb_that_was_there_in_r2scan": "O at 1.84, O at 1.89, O at 1.92, O at 2.06, O at 2.11, O at 2.23 Å", "the_host_cells_atoms_by_number_of_bonds_in_r2scan": {"Nb": {"4": 1, "5": 11, "6": 17, "7": 1}, "O": {"1": 2, "2": 53, "3": 20}}, "structure_before_relaxing_made_from_the_r2scan_host": {"lattice_angstrom": [[11.765, 0.346, 0.463], [0.338, 11.772, 0.193], [0.458, 0.195, 11.737]], "positions_angstrom": {"Nb1": [0.79, 10.2, 6.24], "Nb2": [12.47, 1.19, 11.89], "Nb3": [1.49, 6.69, 4.78], "Nb4": [5.29, 5.58, -1.07], "Nb5": [4.36, 4.09, 1.73], "Nb6": [7.55, 4.98, 6.65], "Nb7": [2.2, 2.2, 2.09], "Nb8": [11.24, 4.15, 4.34], "Nb9": [8.35, 6.76, 0.3], "Nb10": [4.8, 3.25, 8.21], "Nb11": [9.08, 1.04, 11.5], "Nb12": [4.01, 11.77, 6.88], "Nb13": [5.08, 6.5, 4.51], "Nb14": [8.34, 4.84, 3.07], "Nb15": [8.82, 11.55, 6.56], "Nb16": [6.08, 11.18, 3.95], "Nb17": [5.52, 1.91, 11.16], "Nb18": [8.27, 1.8, 3.25], "Nb19": [3.33, 7.57, 1.54], "Nb20": [2.2, 5.88, 8.24], "Nb21": [0.61, 7.03, 11.44], "Nb22": [2.38, 4.13, 10.76], "Nb23": [0.87, 10.51, 2.73], "Nb24": [4.65, 8.54, 8.69], "Nb25": [7.08, 8.17, 2.81], "Nb26": [10.36, 7.91, 3.52], "Nb27": [7.58, 8.54, 6.24], "Nb28": [1.49, 10.06, 9.87], "Nb29": [3.66, 10.77, 0.98], "O30": [5.0, 7.68, 2.79], "O31": [10.03, 5.67, 3.71], "O32": [2.4, 11.08, 11.59], "O33": [6.15, 8.44, 7.46], "O34": [8.79, 1.87, 9.79], "O35": [7.27, 10.56, 5.39], "O36": [6.18, 8.22, 4.78], "O37": [1.01, 4.97, 4.19], "O38": [5.41, 7.64, 10.11], "O39": [1.24, 6.86, 9.46], "O40": [8.56, 4.01, 7.96], "O41": [12.62, 10.05, 8.58], "O42": [7.14, 1.39, 11.82], "O43": [10.91, 3.61, 5.91], "O44": [2.01, 7.26, 0.27], "O45": [4.13, 2.13, 1.07], "O46": [5.83, 4.9, 9.09], "O47": [11.71, 11.99, 1.97], "O48": [2.35, 9.48, 2.19], "O49": [8.15, 4.3, 5.12], "O50": [5.01, 11.99, 11.35], "O51": [-0.39, 7.15, 4.54], "O52": [7.17, 3.37, 2.74], "O53": [10.77, 10.81, 6.53], "O54": [2.12, 0.3, 1.94], "O55": [8.61, 5.14, 1.19], "O56": [8.76, 0.69, 4.69], "O57": [9.37, 1.28, 7.24], "O58": [3.56, 5.47, 10.35], "O59": [3.63, 4.52, 7.63], "O60": [12.64, 12.24, 10.32], "O61": [10.8, 1.99, 11.67], "O62": [3.57, 7.28, 7.94], "O63": [3.97, 2.9, 10.03], "O64": [6.37, 3.26, 7.07], "O65": [7.06, 0.58, 7.3], "O66": [2.55, 4.09, 1.18], "O67": [3.44, 6.8, 5.23], "O68": [3.22, 9.37, 9.68], "O69": [2.2, 11.53, 6.79], "O70": [5.84, 5.68, 6.0], "O71": [1.29, 6.07, 6.66], "O72": [4.59, 11.41, 5.15], "O73": [4.83, 11.02, 2.43], "O74": [0.92, 5.17, 11.52], "O75": [8.89, 7.62, 2.11], "O76": [12.29, 9.37, 11.46], "O77": [0.57, 2.5, 2.91], "O78": [7.6, 6.19, 10.76], "O79": [6.26, 2.19, 9.37], "O80": [4.62, 9.24, 12.29], "O81": [9.64, 3.17, 3.31], "O82": [1.54, 4.19, 9.13], "O83": [4.03, 1.69, 7.37], "O84": [4.74, 5.02, 3.33], "O85": [11.38, 7.35, 1.97], "O86": [6.39, 1.06, 3.55], "O87": [2.25, 7.05, 3.0], "O88": [1.86, 2.34, 11.74], "O89": [3.43, 2.86, 3.23], "O90": [4.37, 5.96, 0.87], "O91": [8.67, 0.84, 1.8], "O92": [1.03, 11.16, 4.41], "O93": [6.87, 7.86, 0.9], "O94": [7.15, 10.0, 2.79], "O95": [8.67, 8.35, 4.41], "O96": [5.46, 3.9, 0.05], "O97": [7.09, 6.17, 3.48], "O98": [10.44, 7.38, 11.3], "O99": [9.7, 11.16, 11.33], "O100": [4.34, -1.3, 7.75], "O101": [11.19, 9.64, 3.36], "O102": [1.41, 8.65, 5.49], "O103": [8.65, 9.69, 7.24], "O104": [8.22, 6.78, 6.69], "Ru105": [7.99, 2.19, 8.16]}}, "gap_in_hse06_ev": 4.34, "gap_in_r2scan_ev": 3.25, "levels": [{"charges": "+1/0", "above_valence_edge_in_hse06_ev": 1.83, "below_conduction_edge_in_hse06_ev": 2.51, "above_valence_edge_in_r2scan_ev": 1.3}, {"charges": "0/−1", "above_valence_edge_in_hse06_ev": 2.98, "below_conduction_edge_in_hse06_ev": 1.36, "above_valence_edge_in_r2scan_ev": 2.34}, {"charges": "−1/−2", "above_valence_edge_in_hse06_ev": 3.49, "below_conduction_edge_in_hse06_ev": 0.84, "above_valence_edge_in_r2scan_ev": 3.0}, {"charges": "−2/−3", "above_valence_edge_in_hse06_ev": 4.28, "below_conduction_edge_in_hse06_ev": 0.05, "above_valence_edge_in_r2scan_ev": 3.2}], "vertical_levels": [{"from_charge": "+1", "to_charge": "0", "above_valence_edge_in_hse06_ev": 3.11, "below_conduction_edge_in_hse06_ev": 1.23}, {"from_charge": "0", "to_charge": "+1", "above_valence_edge_in_hse06_ev": 0.72, "below_conduction_edge_in_hse06_ev": 3.61}, {"from_charge": "0", "to_charge": "−1", "above_valence_edge_in_hse06_ev": 3.77, "below_conduction_edge_in_hse06_ev": 0.57}, {"from_charge": "−1", "to_charge": "0", "above_valence_edge_in_hse06_ev": 1.87, "below_conduction_edge_in_hse06_ev": 2.47}, {"from_charge": "−1", "to_charge": "−2", "above_valence_edge_in_hse06_ev": 4.49, "below_conduction_edge_in_hse06_ev": -0.16, "notes_on_hse06": ["Here it lies within the conduction band."]}, {"from_charge": "−2", "to_charge": "−1", "above_valence_edge_in_hse06_ev": 2.8, "below_conduction_edge_in_hse06_ev": 1.53}, {"from_charge": "−3", "to_charge": "−2", "above_valence_edge_in_hse06_ev": 3.35, "below_conduction_edge_in_hse06_ev": 0.98}], "u_by_charge_in_hse06_ev": {"0": 1.15, "−1": 0.52, "−2": 0.79}, "gained_by_the_glass_itself_in_hse06_ev": 0.03, "gained_by_the_glass_itself_in_r2scan_ev": 0.04, "states_in_hse06": [{"charge": "+1", "unpaired_electrons": 2, "carriers": "on or beside the defect", "lowest_of_the_charges_tried_at_fermi_levels": "below 1.83 eV", "formation_energy_in_r2scan_ev": 5.76, "correction_included_in_hse06_ev": -0.01, "bonds_of_the_added_Ru": "O at 1.71, O at 1.77, O at 1.90, O at 1.95, O at 2.02, O at 2.15 Å", "atoms_with_most_spin": [{"atom": "Ru105", "spin": 1.26}, {"atom": "O34", "spin": 0.21, "from_the_added_atom_angstrom": 1.8, "bonds": "Ru at 1.77, Nb at 2.01 Å"}, {"atom": "O40", "spin": 0.18, "from_the_added_atom_angstrom": 1.9, "bonds": "Nb at 1.90, Ru at 1.90 Å"}, {"atom": "O57", "spin": 0.16, "from_the_added_atom_angstrom": 1.7, "bonds": "Ru at 1.71, Nb at 2.37 Å"}], "other_minima": [{"uncorrected_energy_over_this_in_hse06_ev": 0.23, "unpaired_electrons": 2}], "unpaired_electrons_tried_in_either_method": [0, 2], "starts": {"HSE06": 2, "r²SCAN": 12}, "largest_force_ev_per_angstrom": 0.019, "relaxed_positions_of_atoms_that_moved_over_0.15_angstrom": {"Nb4": [5.3, 5.65, -1.26], "Nb5": [4.38, 4.34, 1.55], "Nb6": [7.5, 4.98, 6.81], "Nb7": [2.39, 2.13, 2.29], "Nb8": [11.37, 4.1, 4.28], "Nb9": [8.33, 6.62, 0.35], "Nb14": [8.38, 4.77, 3.23], "Nb15": [8.8, 11.39, 6.49], "Nb17": [5.61, 2.1, 11.19], "Nb25": [7.06, 8.02, 2.84], "O33": [6.13, 8.7, 7.44], "O34": [8.82, 1.77, 9.55], "O36": [6.17, 8.04, 4.81], "O40": [8.45, 4.05, 8.17], "O41": [12.77, 10.16, 8.53], "O42": [7.24, 1.57, 11.76], "O43": [11.2, 3.45, 5.82], "O45": [4.27, 2.34, 1.28], "O46": [5.89, 4.99, 8.89], "O49": [8.28, 4.46, 5.3], "O50": [5.05, 12.19, 11.51], "O52": [7.25, 3.29, 2.97], "O53": [10.75, 11.14, 6.75], "O54": [2.04, 0.31, 1.76], "O55": [8.53, 5.04, 1.31], "O56": [8.82, 0.54, 4.63], "O57": [9.09, 1.84, 6.83], "O64": [6.49, 3.06, 7.1], "O65": [7.37, 0.34, 7.59], "O66": [2.58, 4.1, 1.41], "O69": [2.12, 11.68, 6.56], "O70": [5.8, 5.46, 5.96], "O72": [4.7, 11.28, 5.21], "O77": [0.61, 2.61, 2.67], "O84": [4.67, 4.87, 3.3], "O86": [6.48, 0.95, 3.5], "O88": [1.89, 2.36, 11.54], "O89": [3.1, 2.12, 3.83], "O90": [4.4, 6.07, 0.74], "O92": [0.86, 11.15, 4.3], "O93": [6.85, 7.69, 0.96], "O94": [7.06, 9.86, 2.84], "O96": [5.45, 3.96, -0.13], "O100": [4.04, -1.24, 7.73], "O103": [8.84, 9.54, 7.07], "O104": [8.03, 6.8, 6.89]}}, {"charge": "0", "unpaired_electrons": 3, "carriers": "on or beside the defect", "lowest_of_the_charges_tried_at_fermi_levels": "above 1.83 eV and below 2.98 eV", "formation_energy_in_r2scan_ev": 7.07, "bonds_of_the_added_Ru": "O at 1.82, O at 1.84, O at 1.93, O at 1.97, O at 2.04, O at 2.07 Å", "atoms_with_most_spin": [{"atom": "Ru105", "spin": 1.98}, {"atom": "O57", "spin": 0.32, "from_the_added_atom_angstrom": 1.8, "bonds": "Ru at 1.82, Nb at 2.04 Å"}, {"atom": "O34", "spin": 0.22, "from_the_added_atom_angstrom": 1.8, "bonds": "Ru at 1.84, Nb at 1.90 Å"}, {"atom": "O40", "spin": 0.16, "from_the_added_atom_angstrom": 1.9, "bonds": "Nb at 1.88, Ru at 1.93 Å"}], "unpaired_electrons_tried_in_either_method": [1, 3], "starts": {"HSE06": 1, "r²SCAN": 18}, "largest_force_ev_per_angstrom": 0.028, "relaxed_positions_of_atoms_that_moved_over_0.15_angstrom": {"Nb4": [5.3, 5.66, -1.26], "Nb5": [4.4, 4.35, 1.56], "Nb6": [7.48, 4.92, 6.85], "Nb7": [2.38, 2.16, 2.29], "Nb9": [8.33, 6.63, 0.38], "Nb11": [9.15, 1.06, 11.28], "Nb12": [3.89, 11.85, 6.77], "Nb14": [8.36, 4.77, 3.28], "Nb17": [5.58, 2.1, 11.2], "O33": [6.1, 8.67, 7.43], "O34": [8.87, 1.49, 9.45], "O38": [5.46, 7.68, 9.98], "O40": [8.39, 3.93, 8.15], "O41": [12.77, 10.16, 8.55], "O42": [7.21, 1.52, 11.67], "O43": [11.18, 3.48, 5.82], "O45": [4.28, 2.34, 1.29], "O46": [5.89, 5.0, 8.89], "O49": [8.25, 4.46, 5.31], "O50": [5.0, 12.21, 11.52], "O52": [7.24, 3.3, 2.97], "O53": [10.73, 11.07, 6.73], "O55": [8.52, 5.08, 1.33], "O56": [8.84, 0.44, 4.5], "O57": [8.97, 1.63, 6.74], "O61": [10.86, 2.0, 11.52], "O64": [6.35, 3.12, 7.01], "O65": [7.18, 0.3, 7.54], "O66": [2.59, 4.11, 1.4], "O69": [2.08, 11.69, 6.56], "O70": [5.8, 5.53, 5.96], "O77": [0.61, 2.63, 2.68], "O88": [1.88, 2.36, 11.55], "O89": [3.1, 2.2, 3.83], "O90": [4.41, 6.08, 0.75], "O91": [8.68, 1.03, 1.62], "O92": [0.85, 11.13, 4.32], "O93": [6.84, 7.69, 0.98], "O96": [5.46, 3.97, -0.12], "O98": [10.44, 7.25, 11.39], "O100": [4.02, -1.26, 7.67], "O103": [8.76, 9.59, 7.11], "O104": [8.02, 6.77, 6.93], "Ru105": [7.81, 2.09, 8.06]}}, {"charge": "−1", "unpaired_electrons": 2, "carriers": "on or beside the defect", "lowest_of_the_charges_tried_at_fermi_levels": "above 2.98 eV and below 3.49 eV", "formation_energy_in_r2scan_ev": 9.4, "correction_included_in_hse06_ev": 0.04, "bonds_of_the_added_Ru": "O at 1.83, O at 1.94, O at 1.99, O at 2.05, O at 2.05, O at 2.10 Å", "atoms_with_most_spin": [{"atom": "Ru105", "spin": 1.44}, {"atom": "O57", "spin": 0.28, "from_the_added_atom_angstrom": 1.8, "bonds": "Ru at 1.83, Nb at 2.01 Å"}], "other_minima": [{"uncorrected_energy_over_this_in_hse06_ev": 0.52, "unpaired_electrons": 4}], "unpaired_electrons_tried_in_either_method": [0, 2, 4], "starts": {"HSE06": 2, "r²SCAN": 24}, "largest_force_ev_per_angstrom": 0.036, "relaxed_positions_of_atoms_that_moved_over_0.15_angstrom": {"Nb2": [12.22, 1.26, 11.75], "Nb6": [7.51, 4.92, 6.82], "Nb11": [9.31, 1.37, 11.24], "Nb12": [3.91, 11.81, 6.77], "Nb14": [8.38, 4.81, 3.28], "Nb18": [8.42, 1.75, 3.22], "Nb23": [0.82, 10.58, 2.6], "Nb28": [1.65, 10.13, 9.97], "O32": [2.29, 11.07, 11.72], "O34": [8.93, 1.52, 9.48], "O40": [8.35, 4.02, 8.17], "O41": [12.8, 10.29, 8.62], "O42": [7.28, 1.45, 11.63], "O43": [11.07, 3.7, 6.0], "O47": [11.76, 12.28, 2.0], "O49": [8.26, 4.41, 5.29], "O51": [-0.32, 7.3, 4.43], "O52": [7.27, 3.34, 3.0], "O53": [10.75, 11.09, 6.78], "O55": [8.59, 5.1, 1.35], "O56": [8.86, 0.45, 4.45], "O57": [8.89, 1.67, 6.65], "O60": [13.02, 12.42, 10.25], "O61": [10.82, 2.53, 11.45], "O65": [7.31, 0.16, 7.64], "O69": [2.11, 11.71, 6.5], "O72": [4.66, 11.6, 5.11], "O76": [12.35, 9.31, 11.32], "O81": [9.73, 3.17, 3.45], "O86": [6.51, 0.99, 3.38], "O91": [8.72, 1.17, 1.59], "O92": [0.84, 11.03, 4.32], "O99": [10.81, 11.79, 11.53], "O100": [4.04, -1.39, 7.54], "O101": [11.11, 9.7, 3.1], "O102": [1.35, 8.7, 5.65], "O103": [8.81, 9.55, 7.03], "O104": [8.13, 6.75, 6.86], "Ru105": [7.78, 2.11, 8.03]}}, {"charge": "−2", "unpaired_electrons": 1, "carriers": "on or beside the defect", "lowest_of_the_charges_tried_at_fermi_levels": "above 3.49 eV and below 4.28 eV", "formation_energy_in_r2scan_ev": 12.41, "correction_included_in_hse06_ev": 0.22, "bonds_of_the_added_Ru": "O at 1.89, O at 1.98, O at 2.04, O at 2.04, O at 2.10, O at 2.18 Å", "atoms_with_most_spin": [{"atom": "Ru105", "spin": 0.8}], "other_minima": [{"uncorrected_energy_over_this_in_hse06_ev": 0.75, "unpaired_electrons": 3}], "unpaired_electrons_tried_in_either_method": [1, 3, 5], "starts": {"HSE06": 2, "r²SCAN": 19}, "largest_force_ev_per_angstrom": 0.028, "relaxed_positions_of_atoms_that_moved_over_0.15_angstrom": {"Nb4": [5.32, 5.69, -1.23], "Nb5": [4.39, 4.36, 1.57], "Nb6": [7.49, 4.91, 7.0], "Nb7": [2.37, 2.18, 2.3], "Nb9": [8.36, 6.61, 0.44], "Nb11": [9.13, 0.98, 11.3], "Nb12": [3.88, 11.87, 6.77], "Nb14": [8.32, 4.76, 3.44], "Nb17": [5.58, 2.12, 11.21], "Nb19": [3.31, 7.73, 1.59], "O33": [6.05, 8.66, 7.4], "O34": [8.81, 1.38, 9.55], "O38": [5.46, 7.7, 9.98], "O40": [8.44, 4.03, 8.22], "O41": [12.82, 10.14, 8.57], "O43": [11.19, 3.48, 5.81], "O45": [4.27, 2.36, 1.33], "O46": [5.91, 5.06, 8.9], "O49": [8.23, 4.48, 5.36], "O50": [4.94, 12.23, 11.53], "O52": [7.21, 3.33, 3.0], "O55": [8.53, 5.11, 1.42], "O56": [8.82, 0.48, 4.51], "O57": [9.28, 1.34, 6.97], "O65": [7.09, 0.33, 7.38], "O66": [2.58, 4.13, 1.41], "O69": [2.08, 11.72, 6.58], "O77": [0.58, 2.65, 2.64], "O79": [6.2, 2.35, 9.42], "O88": [1.86, 2.37, 11.58], "O89": [3.04, 2.25, 3.86], "O90": [4.41, 6.09, 0.74], "O91": [8.65, 1.03, 1.65], "O92": [0.92, 11.11, 4.32], "O93": [6.83, 7.67, 1.01], "O96": [5.45, 3.98, -0.11], "O98": [10.46, 7.21, 11.43], "O99": [9.75, 11.07, 11.47], "O100": [4.0, -1.25, 7.66], "O104": [8.0, 6.79, 6.98], "Ru105": [7.75, 2.04, 8.13]}}, {"charge": "−3", "unpaired_electrons": 0, "carriers": "on or beside the defect", "lowest_of_the_charges_tried_at_fermi_levels": "above 4.28 eV", "formation_energy_in_r2scan_ev": 15.6, "correction_included_in_hse06_ev": 0.3, "bonds_of_the_added_Ru": "O at 1.99, O at 2.04, O at 2.06, O at 2.07, O at 2.10, O at 2.14 Å", "other_minima": [{"uncorrected_energy_over_this_in_hse06_ev": -0.41, "unpaired_electrons": 2, "carriers": "some trapped elsewhere in the film"}, {"uncorrected_energy_over_this_in_hse06_ev": 0.22, "unpaired_electrons": 4, "carriers": "some trapped elsewhere in the film"}], "unpaired_electrons_tried_in_either_method": [0, 2, 4], "starts": {"HSE06": 3, "r²SCAN": 20}, "largest_force_ev_per_angstrom": 0.028, "relaxed_positions_of_atoms_that_moved_over_0.15_angstrom": {"Nb2": [12.23, 1.25, 11.72], "Nb6": [7.41, 4.68, 7.14], "Nb9": [8.34, 6.6, 0.47], "Nb10": [4.69, 3.09, 8.22], "Nb11": [9.35, 1.37, 11.12], "Nb12": [3.87, 11.76, 6.66], "Nb14": [8.33, 4.78, 3.58], "Nb15": [8.8, 11.67, 6.46], "Nb18": [8.45, 1.74, 3.13], "Nb23": [0.81, 10.57, 2.56], "Nb27": [7.68, 8.21, 6.3], "Nb28": [1.65, 10.14, 9.95], "O32": [2.22, 11.03, 11.73], "O34": [9.01, 1.52, 9.39], "O35": [7.14, 10.96, 5.39], "O40": [8.57, 4.12, 8.37], "O41": [12.79, 10.31, 8.61], "O42": [7.31, 1.39, 11.53], "O43": [11.13, 3.7, 5.99], "O46": [5.91, 4.96, 8.91], "O47": [11.76, 12.3, 1.99], "O49": [8.19, 4.44, 5.42], "O51": [-0.31, 7.3, 4.44], "O52": [7.27, 3.36, 3.05], "O53": [10.74, 10.97, 6.73], "O55": [8.56, 5.15, 1.49], "O56": [8.91, 0.38, 4.23], "O57": [8.94, 1.63, 6.47], "O60": [13.11, 12.44, 10.21], "O61": [10.88, 2.53, 11.34], "O64": [6.14, 3.13, 6.94], "O65": [7.31, 0.23, 7.62], "O68": [3.35, 9.49, 9.71], "O69": [2.06, 11.73, 6.45], "O72": [4.55, 11.75, 4.96], "O76": [12.37, 9.26, 11.28], "O79": [6.21, 2.4, 9.4], "O81": [9.73, 3.18, 3.51], "O83": [3.96, 1.5, 7.46], "O86": [6.52, 1.04, 3.16], "O91": [8.77, 1.31, 1.45], "O92": [0.84, 11.0, 4.29], "O93": [6.84, 7.7, 1.01], "O98": [10.43, 7.22, 11.41], "O99": [10.89, 11.79, 11.48], "O100": [3.97, -1.54, 7.29], "O101": [11.12, 9.68, 3.08], "O102": [1.38, 8.68, 5.65], "O103": [8.67, 9.5, 6.99], "O104": [8.17, 6.63, 7.05], "Ru105": [7.74, 2.22, 8.02]}}], "notes_on_the_results": {"warnings": ["A later check found that this learned potential's quench tends to leave Nb₂O₅ too open. We haven't tested how that affects the defects."]}}